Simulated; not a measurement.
{"formula": "Fr2NaPuI6", "space_group": "Fm-3m", "property": "refractive index and optical absorption", "method": {"name": "r²SCAN+rVV10 by independent particles, moved to HSE06's gap, without excitons, local fields, phonons or spin–orbit coupling", "program": "dft", "known_error": "We have no test on magnets, and in our tests on 54 other crystals with direct gaps over 1.2 eV, it missed the refractive index measured below the gap by 3% on average."}, "notes": ["Spin–orbit coupling, which is left out, splits a partly filled f shell, and may change the gap and this spectrum markedly.", "The onsets share the error of HSE06's gap. We have no test on such magnets, and in our tests on four magnetic dioxides of actinides HSE06 missed the measured gap by 0.3 eV on average.", "The remaining notes are on the crystal's structure and ground state.", "Nearly all the compounds of Fr from which the hull is built are copies of like elements' compounds, so a missing competing phase is likelier than usual.", "A partly filled 5f shell has several states in r²SCAN, and a calculation can end in one that is up to 0.1 eV per atom above the lowest, with another gap and another ranking of the magnetic orders.", "r²SCAN puts the filled 5f levels of plutonium too high and the empty ones too low, so the real gap may be much wider than r²SCAN's, as it was by 1.5 to 2 eV in our tests of three dioxides.", "With spin–orbit coupling a gap in r²SCAN+rVV10 is usually too narrow, so it needn't be nearer the real one than the gap without.", "r²SCAN+rVV10 can choose the wrong magnetic order, or give one to a crystal that really has none."], "caution": "Some of these results are doubtful; see the notes after them.", "values": {"refractive_index_at_long_wavelengths": 1.82, "electronic_permittivity": 3.32, "refractive_index_at_589_nm": 1.86, "abbe_number": 28, "onset_of_direct_absorption_at_1_per_μm_eV": 3.37, "onset_above_band_gap_eV": 0.37, "onset_of_direct_absorption_at_10_per_μm_eV": 5.14, "direct_absorption_at_589_nm_per_μm": 0, "efficiency_of_an_ideal_solar_cell_0.5_μm_thick_by_direct_absorption_percent": 1.0}, "structure": {"cell": {"a": 12.252}, "sites": [["Fr", "8c", 0.25, 0.25, 0.25], ["Na", "4a", 0, 0, 0], ["Pu", "4b", 0.5, 0.5, 0.5], ["I", "24e", 0.2502, 0, 0]], "relaxed_in": "r²SCAN+rVV10", "starting_structure": "a guess, made by putting other elements into another crystal's structure, with its cell estimated from like compounds, by learned potentials and a fit to DFT's volumes"}, "ground_state": {"method": "r²SCAN+rVV10", "program": "dft", "energy_above_hull_meV_per_atom": 0, "magnetic_order": "antiferromagnetic", "kind_of_order_is_decided_in_this_method": false}, "notes_on_the_results": {"notes": ["Every transition is moved up by 1.98 eV, which makes the least direct gap 3.05 eV, as in HSE06. The band gap in HSE06 is 3.00 eV, and without phonons nothing is absorbed between the two.", "The transition across r²SCAN+rVV10's least direct gap is forbidden or nearly so: its Kane energy 2|p|²/m is under 0.01 eV. The first transition at that point whose mean Kane energy is 1 eV or more lies 2.70 eV higher.", "Direct absorption that is under 1 per μm, but can still matter in a thick piece, begins at the least direct gap of 3.05 eV.", "Some polarisation reaches 1 per μm at 3.29 eV, but from 3.44 to 3.63 eV none does, and only at 4.28 eV do they all. In between, the strongest absorption falls back to 0.01 per μm, at 3.48 eV.", "Up to 10 eV, the mean ε₂, smoothed by 0.1 eV, has 5 peaks, of which the lowest in energy and the most prominent are 0.34 at 4.4 eV, 1.4 at 5.8 eV, 3.3 at 6.7 eV and 6.4 at 9.1 eV.", "Sunlight (AM1.5G) offers 1.9 mA/cm² above the band gap of 3.00 eV, of which a film 500 nm thick on a mirror, with no reflection at its front, absorbs 0.4. With only the radiative loss of a perfect absorber with that gap, a film's efficiency would be 1.0%. That is as uncertain as the absorption near the edge.", "The shift exceeds the gap that it corrects, so the strength of the absorption near the edge is uncertain. Where that absorption is strong, the index is uncertain too, even at long wavelengths. In a magnet one shift for all transitions is crude, and those within an ion's own shell, which colour many such crystals, are missing. Its magnetic order, with its orbitals, has less symmetry than the given structure, and so adds to any difference between polarisations. Domains, or warmth, would average that part out. With Pu, spin–orbit coupling could lower the edge by anything from almost nothing to about 1.2 eV, and no value from this spectrum is corrected for that. If p, d or f levels of Pu and I form a band edge, spin–orbit coupling mixes them, which can brighten a weak or forbidden transition, though not one that parity forbids, and can shrink the spread between polarisations. r²SCAN+rVV10 misplaces the f levels of Pu, so the transitions from or to them are unreliable.", "The order of its spins splits polarisations that the given structure makes alike, so the spread of the onsets is unsure, and the birefringence may owe something to that order.", "A weaker band lies below the main absorption, and the onset at 1 per μm may be either's.", "The remaining notes are on the crystal's structure and ground state.", "The ground state's moments on plutonium are the spins alone, without the orbital moments that spin–orbit coupling brings. The real moments on plutonium, and their order, may be quite different, or they may vanish.", "The magnetic order is undecided, since the states that were compared may fill their orbitals differently.", "The ground state's band edges weren't searched for again with spin–orbit coupling, so its gap with that may be too wide."]}, "run_times": {"this_property": ["HSE06 single point with band energies, 2 runs (20 atoms, 4 k-points, bands at 2 k-points, spin-polarised): 9.4 to 17 min each on 32 vCPUs (Intel Xeon).", "PBEsol+U single point, 2 runs (20 atoms, 3 k-points, spin-polarised): 1.8 to 2.6 min each on 4 vCPUs (Intel Xeon).", "PBEsol+U search for the lowest filling of the orbitals (20 atoms, 3 k-points, spin-polarised, light settings): 14 min on 4 vCPUs (Intel Xeon).", "r²SCAN+rVV10 single point with independent-particle optics, 2 runs (20 atoms, 64 k-points, spin-polarised): 14 min (1 k-point for the optics, 62 empty bands) and 1.7 h (174 empty bands, k·p interpolation between the k-points) on 16 vCPUs (Intel Xeon).", "Together these used 47 vCPU-hours."]}}